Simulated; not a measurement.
{"formula": "La2HfO5", "space_group": "C2/c", "property": "phonon spectrum", "method": {"name": "harmonic phonons by finite displacements in r²SCAN", "program": "The DFT code for the forces and phonopy 4.13 for the interpolation, with our own scripts for the force constants and sums", "known_error": "In our tests of r²SCAN on insulators without moments, the highest optical frequency at Γ, without any longitudinal shift, was typically 1.3% from the measured one (91 crystals) and the entropy at 298 K 1.2% (62), with nine in ten within about 6 and 4%, but one soft polar mode was 30% too low."}, "notes": ["The force constants are from frozen waves at 6 distinct wavevectors, on a superlattice that is at least 11 Å across.", "The LO–TO splitting is from Born charges and ε∞ found by perturbation theory with r²SCAN.", "The sums over the modes are given whether or not the crystal survives to each temperature, and leave out anharmonicity and thermal expansion.", "An instability between the calculated wavevectors could be missed, as could a weak one to a uniform strain.", "The Debye temperature is that of a Debye spectrum with the same mean frequency, and can lie far from the usual one, which rests on the sound waves.", "The dispersion's lines are in the reciprocal axes of the conventional cell, and run from Γ up to the wave that doubles the primitive cell. A point with * is interpolated, which is least sure for the lowest branches, and can make a real mode imaginary. At ζ = 0 the longitudinal modes have their shift for that direction.", "Wavevectors q are in the reciprocal axes of the conventional cell.", "The values leave out spin–orbit coupling.", "The remaining notes are on the crystal's structure and ground state.", "The gap in r²SCAN is typically 20 to 30% too narrow, by our tests."], "caution": "The crystal's structure or ground state is in some doubt; see the notes after the results.", "structure": {"cell": {"a": 11.718, "b": 5.624, "c": 7.889, "beta": 110.5}, "sites": [["La", "8f", 0.1712, 0.4739, 0.3325], ["Hf", "4a", 0, 0, 0], ["O", "4e", 0, 0.1319, 0.25], ["O", "8f", 0.1367, 0.2475, 0.0347], ["O", "8f", 0.1473, 0.2409, 0.6031]], "relaxed_in": "r²SCAN", "starting_structure": "a calculated one from the Alexandria database"}, "values": {"has_imaginary_modes": false, "highest_frequency_cm-1": 728, "optical_frequencies_at_gamma_cm-1": [86, 87, 95, 100, 106, 119, 129, 136, 139, 142, 164, 164, 166, 180, 182, 215, 217, 219, 236, 245, 251, 258, 260, 267, 285, 289, 301, 321, 343, 356, 368, 377, 378, 407, 417, 439, 485, 491, 525, 526, 528, 560, 563, 658, 728], "frequencies_at_zone_boundary_cm-1": {"q = (1, 0, 0)": [49, 64, 65, 70, 81, 85, 97, 112, 127, 127, 127, 132, 144, 148, 149, 176, 181, 189, 196, 201, 216, 240, 243, 243, 250, 268, 282, 289, 293, 306, 332, 353, 371, 376, 390, 415, 416, 421, 478, 499, 530, 530, 533, 544, 546, 611, 663, 728], "q = (0, 0, 1/2)": [57, 57, 69, 69, 94, 94, 112, 112, 124, 124, 134, 134, 149, 149, 179, 179, 182, 182, 200, 200, 224, 224, 238, 238, 255, 255, 294, 294, 317, 317, 338, 338, 370, 370, 386, 386, 428, 428, 494, 494, 518, 518, 541, 541, 583, 583, 701, 701], "q = (1/2, 1/2, 0)": [65, 71, 75, 79, 86, 92, 99, 100, 110, 114, 125, 132, 157, 167, 170, 183, 189, 196, 200, 226, 231, 235, 248, 256, 270, 281, 285, 292, 311, 326, 338, 343, 365, 370, 382, 419, 420, 440, 465, 479, 502, 515, 530, 538, 584, 585, 670, 723], "q = (1/2, 1/2, 1/2)": [66, 71, 81, 87, 91, 92, 102, 112, 113, 116, 136, 147, 155, 160, 163, 175, 181, 187, 200, 218, 225, 228, 253, 257, 261, 286, 307, 308, 311, 326, 346, 349, 362, 367, 380, 403, 406, 424, 484, 494, 514, 518, 542, 554, 559, 567, 696, 703], "q = (1, 0, 1/2)": [75, 75, 80, 80, 89, 89, 97, 97, 105, 105, 134, 134, 147, 147, 164, 164, 189, 189, 194, 194, 217, 217, 231, 231, 260, 260, 282, 282, 313, 313, 345, 345, 366, 366, 407, 407, 419, 419, 495, 495, 518, 518, 554, 554, 582, 582, 700, 700]}, "dispersion_cm-1": {"(ζ, 0, 0)": {"ζ = 0": [0, 0, 0, 86, 87, 95, 100, 112, 119, 129, 136, 139, 142, 164, 166, 179, 180, 183, 215, 219, 226, 236, 245, 254, 260, 267, 276, 285, 289, 321, 343, 354, 356, 368, 378, 402, 417, 439, 485, 491, 517, 525, 528, 532, 563, 617, 658, 728], "ζ = 1/2*": [35, 38, 71, 72, 82, 97, 97, 114, 114, 126, 129, 137, 142, 144, 169, 174, 181, 200, 201, 209, 214, 232, 233, 250, 256, 277, 285, 286, 289, 315, 343, 355, 365, 370, 394, 396, 421, 423, 480, 495, 523, 526, 533, 534, 559, 613, 662, 728], "ζ = 1": [49, 64, 65, 70, 81, 85, 97, 112, 127, 127, 127, 132, 144, 148, 149, 176, 181, 189, 196, 201, 216, 240, 243, 243, 250, 268, 282, 289, 293, 306, 332, 353, 371, 376, 390, 415, 416, 421, 478, 499, 530, 530, 533, 544, 546, 611, 663, 728]}, "(0, ζ, 0)": {"ζ = 0": [0, 0, 0, 86, 87, 96, 100, 106, 123, 129, 139, 142, 161, 164, 164, 167, 183, 190, 215, 217, 219, 237, 245, 251, 258, 267, 281, 289, 300, 301, 321, 349, 368, 377, 378, 407, 417, 439, 485, 491, 495, 525, 526, 560, 563, 630, 658, 728], "ζ = 1/2*": [57, 80, 81, 86, 91, 94, 101, 103, 104, 113, 120, 124, 144, 171, 175, 181, 193, 196, 205, 220, 239, 245, 252, 266, 269, 277, 287, 289, 300, 313, 325, 343, 368, 376, 392, 416, 426, 435, 466, 476, 505, 511, 530, 538, 584, 586, 670, 723], "ζ = 1": [49, 64, 65, 70, 81, 85, 97, 112, 127, 127, 127, 132, 144, 148, 149, 176, 181, 189, 196, 201, 216, 240, 243, 243, 250, 268, 282, 289, 293, 306, 332, 353, 371, 376, 390, 415, 416, 421, 478, 499, 530, 530, 533, 544, 546, 611, 663, 728]}, "(0, 0, ζ)": {"ζ = 0": [0, 0, 0, 86, 87, 95, 100, 108, 119, 129, 136, 139, 142, 164, 164, 166, 180, 183, 215, 219, 219, 236, 245, 257, 260, 267, 285, 289, 301, 321, 343, 356, 359, 368, 378, 392, 417, 439, 485, 491, 508, 525, 528, 555, 563, 616, 658, 728], "ζ = 1/4*": [31, 37, 62, 77, 85, 97, 104, 111, 117, 124, 133, 135, 156, 161, 164, 170, 179, 186, 207, 217, 219, 232, 232, 249, 251, 266, 289, 297, 311, 313, 342, 350, 363, 370, 381, 391, 421, 435, 487, 495, 511, 523, 531, 551, 567, 603, 674, 721], "ζ = 1/2": [57, 57, 69, 69, 94, 94, 112, 112, 124, 124, 134, 134, 149, 149, 179, 179, 182, 182, 200, 200, 224, 224, 238, 238, 255, 255, 294, 294, 317, 317, 338, 338, 370, 370, 386, 386, 428, 428, 494, 494, 518, 518, 541, 541, 583, 583, 701, 701]}}, "density_of_states": {"bin_width_cm-1": 40, "percent_of_modes": [0, 6, 13, 9, 9, 9, 8, 7, 6, 6, 6, 1, 6, 6, 3, 1, 1, 2, 1]}, "mean_frequency_cm-1": 292, "mean_frequency_by_element_cm-1": {"La": 137, "Hf": 156, "O": 381}, "debye_temperature_of_the_mean_frequency_K": 559, "widest_gap_cm-1": 28, "branch_groups": [{"branches": 38, "range_cm-1": [0, 440], "kinetic_energy_percent": {"O": 53, "La": 31, "Hf": 16}}, {"branches": 8, "range_cm-1": [465, 630], "kinetic_energy_percent": {"O": 98}}, {"branches": 2, "range_cm-1": [658, 728], "kinetic_energy_percent": {"O": 99}}], "zero_point_energy_meV_per_atom": 54.2, "vibrational_free_energy_meV_per_atom": {"50 K": 54, "100 K": 52, "200 K": 39, "298 K": 19, "600 K": -83, "1000 K": -275}, "vibrational_entropy_J_per_K_mol_atoms": {"50 K": 2.0, "100 K": 6.9, "200 K": 16.4, "298 K": 24.0, "600 K": 39.6, "1000 K": 52.0}, "isochoric_heat_capacity_J_per_K_mol_atoms": {"50 K": 4.3, "100 K": 10.1, "200 K": 17.3, "298 K": 20.6, "600 K": 23.7, "1000 K": 24.5}, "isochoric_specific_heat_at_298_K_J_per_g_K": 0.307, "mean_on_site_force_constant_N_per_m": {"La": 199, "Hf": 336, "O": 159}, "rms_displacement_along_one_axis_at_298_K_Å": {"La": 0.074, "Hf": 0.061, "O": 0.089}, "rms_displacement_along_one_axis_at_0_K_Å": {"La": 0.033, "Hf": 0.028, "O": 0.059}, "rms_displacement_by_axis_at_298_K_Å": {"La": {"a": 0.078, "b": 0.073, "c": 0.068}, "Hf": {"a": 0.063, "b": 0.06, "c": 0.06}, "O": {"a": 0.092, "b": 0.087, "c": 0.086}}}, "ground_state": {"method": "r²SCAN", "program": "dft", "energy_above_hull_meV_per_atom": 49, "magnetic_order": "none"}, "notes_on_the_results": {"notes": ["The optical frequencies at Γ are without the shift of the longitudinal modes, which takes none above the highest.", "The zone's boundary is listed only where a wave doubles the cell. The softest mode there has 71% of its kinetic energy on La and 29% on O. O moves furthest.", "The remaining notes are on the crystal's structure and ground state.", "Another structure of this formula, one from the Materials Project in space group Pnma, lies 22 meV per atom below the crystal."]}, "run_times": {"this_property": ["r²SCAN single point, 29 runs (16 atoms, 48 k-points): 12 to 18 s each on 4 vCPUs (AMD EPYC), summing to 8.2 min.", "r²SCAN single point, 90 runs (32 atoms, 24 k-points): 8 to 32 s each on 16 vCPUs, summing to 24 min.", "r²SCAN DFPT permittivity and Born charges with their ground state (16 atoms, 45 k-points, further k-points of its own for the field's response): 15 s on 16 vCPUs (AMD EPYC).", "phonopy, phonon spectrum and thermal properties from given force constants (16 atoms): 21 s on 4 vCPUs (Intel Xeon).", "phonopy, phonon density of states from given force constants (16 atoms): 9 s on 4 vCPUs (Intel Xeon).", "phonopy, phonon dispersion from given force constants (16 atoms): 1 s on 4 vCPUs (Intel Xeon).", "Together these used 7.0 vCPU-hours."]}}